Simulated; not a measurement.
{"formula": "Cu4AlS4", "space_group": "I-42m", "property": "electric field gradients and quadrupole couplings", "method": {"name": "r²SCAN", "program": "dft", "known_error": "In our tests on 74 crystals, 83 quadrupole couplings of various elements lay typically 10% from the measured ones, and within 25% four times in five, though small ones can be far off."}, "notes": ["The gradients are for atoms at rest. Vzz is the tensor's principal value of largest size. A coupling is the size of eQVzz/h, for the isotope's tabulated quadrupole moment Q (Stone, IAEA, INDC(NDS)-0833, 2021). A site's number counts its element's sites in the structure's order."], "caution": "Some of these results are doubtful; see the notes after them.", "values": {"sites": {"Cu1": {"Vzz_1e21_V_per_m2": 1.08, "asymmetry": 0.08, "Vzz_axis": "at right angles to c", "isotope": "63Cu", "quadrupole_coupling_size_MHz": 5.75, "highest_NQR_line_MHz": 2.88}, "Cu2": {"Vzz_1e21_V_per_m2": -1.72, "asymmetry": 0.12, "Vzz_axis": "at right angles to c", "isotope": "63Cu", "quadrupole_coupling_size_MHz": 9.17, "highest_NQR_line_MHz": 4.59}, "Al": {"Vzz_1e21_V_per_m2": 0.12, "asymmetry": 0.0, "isotope": "27Al", "quadrupole_coupling_size_MHz": 0.442, "highest_NQR_line_MHz": 0.132}, "S": {"Vzz_1e21_V_per_m2": 4.22, "asymmetry": 0.04, "isotope": "33S", "quadrupole_coupling_size_MHz": 7.08, "highest_NQR_line_MHz": 3.54}}}, "structure": {"cell": {"a": 5.358, "c": 10.637}, "sites": [["Cu", "4c", 0, 0.5, 0], ["Cu", "4e", 0, 0, 0.2521], ["Al", "2a", 0, 0, 0], ["S", "8i", 0.2473, 0.2473, 0.1255]], "relaxed_in": "r²SCAN", "starting_structure": "a calculated one from the Alexandria database"}, "ground_state": {"method": "r²SCAN", "program": "dft", "energy_above_hull_meV_per_atom": 111, "magnetic_order": "none"}, "notes_on_the_results": {"notes": ["By Löwdin's projections, Cu1's d orbitals hold 9.73 electrons, and dxy + dx²−y² − (dxz + dyz)/2 − dz² is +0.02, with z along the axis of Vzz; Cu2's d orbitals hold 9.74 electrons, and dxy + dx²−y² − (dxz + dyz)/2 − dz² is +0.02, with z along the axis of Vzz. These counts move charge from anions to cations, so they compare only between sites with like neighbours, and to about 0.03 electron. A positive imbalance makes Vzz more positive, but uneven p orbitals, which aren't counted, often outweigh it.", "At Al and S, a coarser mesh of k-points may change the gradient by up to a quarter, or by 0.04 × 10²¹ V/m² where it is small."]}, "run_times": {"this_property": ["r²SCAN single point with electric field gradients (9 atoms, 15×15×15 k-mesh): 12 s on 16 vCPUs (AMD EPYC).", "r²SCAN single point with electric field gradients (9 atoms, 1,152 k-points): 41 s on 4 vCPUs (Intel Xeon).", "r²SCAN single point (9 atoms, 600 k-points): 39 s on 4 vCPUs (Intel Xeon).", "Together these used 8.5 vCPU-minutes."]}}